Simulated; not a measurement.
{"material": "amorphous SiO₂/largely crystalline HfO₂ with an oxide layer of 50% Ge and 50% Pm", "family": "dipole layers between amorphous silica and largely crystalline hafnia", "design": {"dopant": "Pm", "codopant": "Ge", "share": 50}, "added_cations_1e14_per_cm2": {"Ge": 3.63, "Pm": 3.63}, "method": "Learned potentials made this structure. NEP89 quenched the two films, and PET-MAD relaxed them, and then, with every mass set to 25 u, melted the middle of the stack at 5000 K, held it at 3200 K for 4.5 ps, cooled it to 1400 K in 9 ps and then to 100 K, and relaxed it. r²SCAN in our DFT code at 500 eV (PAW, Γ point, dipole correction) then relaxed it for up to 12 steps, towards 0.12 eV/Å. Atoms tagged 0 stayed where the potentials put them, and those tagged 2 moved as one body. The undoped stacks' and crystalline oxides' values were calculated beforehand in our DFT code, with the same PAW files. A threshold shift is the vacuum step of a blank, which is the same stack with a layer of HfO₂, less this stack's. The learned potential is poor for open 4f shells, so it melted La in place of Pm, and only the DFT relaxation tells the two apart. There Pm is trivalent, with its 4f electrons held in the core, so their levels are left out of the gap.", "check_against_measurements": "This method missed its check: for six elements, differences between mean shifts were 0.32 V off, where 0.25 was allowed and predicting no change gives 0.44. That supports a large change's direction, and not its size. The other quantities are unchecked. No measured shift was compared for Ge. No measured shift was compared for Pm.", "limits": "There is no silicon channel, gate metal or fixed charge, and the layer was put at the interface by hand. The potentials have no explicit long-range electrostatics. PET-MAD's energies favour large dipoles more than r²SCAN's do, so it probably exaggerates differences between layers. The slab's free faces can set its gap. The melt's height is fixed by an assumed volume for each oxide, which the added thickness mostly repeats.", "note": "This is one small glass. Its step scatters from glass to glass by 0.6 to 1.2 V, depending on the layer, so only the mean of many is a prediction. A state's shares are as our DFT code divides it among the atoms, and another division would give other shares.", "caution": "Some of these results are doubtful; see the notes after them.", "zero_of_the_shifts": "The blank only adds HfO₂ to HfO₂, which should shift nothing, yet its vacuum step lies 0.26 ± 0.05 V from that of the stack with no layer, for an unknown cause. So the zero of these shifts is unsure by about that much, and those from the blank were mostly more negative than the measured ones. This layer's mean shift is negative from the blank and positive from the stack with no layer, so the calculation doesn't show which way it moves a threshold.", "threshold_shift_of_all_cells_V": {"mean": -0.233, "standard_error": 0.072, "cells": 126, "mean_from_the_stack_with_no_layer": 0.036}, "r2SCAN": {"vacuum_step_hafnia_less_silica_eV": -1.025, "slab_gap_eV": 3.53, "highest_filled_state_shares": {"Si": 0.0, "O": 0.95, "Hf": 0.05, "Pm": 0.0, "Ge": 0.0}, "lowest_empty_state_shares": {"Si": 0.03, "O": 0.57, "Hf": 0.02, "Pm": 0.03, "Ge": 0.35}, "threshold_shift_V": -0.95, "largest_force_left_eV_per_angstrom": 0.089, "dopants": {"Ge": {"effective_coordination_number": 4.14, "oxygen_bond_angstrom": 1.777, "share_of_its_oxygens_on_Si": 0.38, "share_of_its_oxygens_on_Hf": 0.15}, "Pm": {"effective_coordination_number": 6.11, "oxygen_bond_angstrom": 2.437, "share_of_its_oxygens_on_Si": 0.33, "share_of_its_oxygens_on_Hf": 0.52}}, "Si_O_Si_bridges": 43, "oxygens_on_one_Si": 11, "O_O_bonds": 0}, "structure_from_the_learned_potentials": {"cell_angstrom": [10.5, 10.5, 29.0], "elements": "Si Si O O O Si O Si Si O O Si O O Si O O O O O O Si O O Si Si Si Si O O O Si O O O O Si O Si O O O O O Si O O O Si O O Si O Si O O Si O O O Si O Si O O O O O Si O Si O O O O Hf O Hf O Hf O O Hf O Hf Hf O O Hf O O O Hf O Hf O Hf O O O Hf O Hf O Hf Hf O Hf O O O O O O O O O O O O Hf O O O O Hf Hf O O Hf O O O Hf Hf Hf O Hf O O Hf O O O O O O O Pm O Pm Pm O O Ge O Ge Pm O O Ge O Ge O O O", "tags": "0110110001000111101101101011110110011101111111001001001110100000110001002121111122221222211212122111112211122121112121212212121212222122211122111111111111111111111111", "positions_angstrom": [[5.265, 9.789, 6.088], [7.605, 5.724, 9.187], [1.193, 8.872, 15.457], [4.364, 3.748, 6.492], [8.636, 5.086, 10.264], [0.58, 4.514, 16.43], [2.082, 4.79, 7.143], [4.171, 7.804, 8.101], [0.012, 1.104, 6.814], [3.065, 9.394, 11.756], [4.382, 6.175, 7.82], [0.307, 8.926, 5.823], [2.952, 1.602, 7.297], [0.36, 0.997, 15.321], [9.584, 9.041, 11.045], [8.772, 7.109, 15.074], [8.421, 2.226, 15.334], [5.263, 8.869, 7.465], [10.169, 2.893, 10.784], [9.748, 0.174, 11.006], [6.665, 4.502, 8.613], [3.753, 8.037, 11.211], [1.803, 2.934, 9.023], [0.81, 10.486, 5.926], [10.367, 1.532, 11.67], [8.231, 9.89, 6.06], [1.123, 6.812, 11.768], [6.291, 6.581, 11.81], [3.188, 2.592, 14.5], [1.427, 1.126, 11.913], [0.596, 0.721, 8.312], [5.55, 3.67, 11.81], [0.958, 6.756, 13.388], [3.448, 6.298, 5.452], [4.139, 8.991, 5.161], [8.45, 8.662, 12.101], [2.81, 0.461, 11.421], [6.746, 3.041, 10.848], [2.056, 1.378, 8.63], [2.704, 6.832, 11.44], [9.2, 8.396, 9.617], [0.477, 8.24, 11.356], [6.68, 6.614, 10.218], [5.482, 2.909, 13.24], [10.102, 4.426, 10.234], [3.968, 1.2, 12.262], [1.498, 8.148, 5.032], [10.365, 4.466, 8.619], [9.898, 2.261, 14.682], [6.758, 9.815, 5.401], [2.825, 8.132, 7.242], [5.838, 3.421, 9.502], [8.307, 6.558, 7.912], [2.994, 7.885, 5.635], [4.053, 8.148, 9.642], [2.864, 0.616, 9.801], [4.366, 1.804, 13.724], [8.932, 0.849, 6.451], [0.11, 3.709, 14.935], [9.318, 9.075, 5.134], [3.603, 5.219, 6.712], [0.397, 2.699, 6.704], [4.455, 2.186, 7.099], [5.073, 0.924, 6.262], [4.545, 3.778, 10.49], [0.532, 5.461, 11.095], [5.297, 2.321, 8.498], [10.45, 8.149, 7.241], [1.056, 3.74, 7.813], [5.139, 7.727, 11.986], [9.045, 8.014, 8.071], [8.076, 9.159, 7.493], [2.074, 5.737, 23.908], [3.729, 2.168, 18.165], [9.07, 5.737, 23.905], [8.87, 8.604, 18.569], [1.427, 5.874, 15.851], [3.797, 6.068, 19.838], [9.0, 7.105, 20.034], [7.266, 0.81, 19.826], [9.063, 2.927, 23.964], [2.068, 0.486, 23.914], [0.321, 1.778, 23.542], [0.324, 0.525, 21.959], [8.931, 3.369, 18.626], [9.076, 9.616, 22.445], [9.074, 0.488, 23.916], [0.32, 3.251, 22.156], [3.822, 7.027, 23.541], [7.324, 2.151, 18.16], [5.516, 7.176, 20.065], [5.571, 8.177, 23.968], [7.236, 6.047, 19.825], [5.567, 0.486, 23.901], [2.078, 8.716, 18.732], [7.329, 0.519, 21.958], [2.072, 4.364, 22.437], [9.132, 4.615, 20.2], [2.114, 4.689, 20.351], [0.282, 2.49, 18.47], [5.577, 3.432, 18.441], [5.507, 9.886, 20.292], [9.067, 4.362, 22.439], [7.308, 5.773, 21.958], [0.33, 6.164, 19.82], [3.83, 0.824, 19.871], [1.098, 10.447, 18.084], [5.564, 4.366, 22.441], [2.074, 2.929, 23.965], [7.215, 7.467, 18.243], [2.072, 8.179, 23.967], [9.194, 9.763, 16.914], [2.067, 9.887, 20.36], [5.55, 1.937, 19.952], [7.326, 8.497, 22.156], [9.006, 1.854, 20.069], [5.567, 5.734, 23.919], [9.13, 9.865, 20.126], [3.81, 0.517, 21.953], [0.875, 5.074, 18.185], [5.572, 9.608, 22.438], [5.564, 2.927, 23.965], [2.045, 7.206, 20.166], [3.823, 8.493, 22.148], [5.698, 6.244, 15.506], [3.816, 1.777, 23.534], [2.123, 3.461, 18.749], [3.819, 3.241, 22.14], [5.545, 4.638, 20.248], [7.321, 7.026, 23.543], [0.324, 8.497, 22.146], [0.326, 5.774, 21.954], [7.314, 3.247, 22.146], [0.371, 0.871, 19.787], [0.324, 7.03, 23.536], [2.073, 9.615, 22.439], [3.826, 5.77, 21.957], [5.454, 8.642, 18.578], [3.702, 7.493, 18.284], [3.845, 4.732, 18.263], [7.317, 1.78, 23.537], [9.077, 8.177, 23.968], [2.105, 1.936, 20.16], [7.242, 4.717, 18.289], [9.758, 1.92, 13.106], [0.269, 7.793, 18.376], [5.287, 8.976, 16.522], [8.906, 9.758, 14.327], [7.012, 0.386, 15.914], [3.475, 7.387, 14.77], [2.712, 1.027, 16.341], [3.839, 4.667, 15.637], [7.086, 10.014, 18.284], [1.887, 3.457, 16.655], [10.18, 9.832, 15.507], [7.418, 6.586, 12.965], [1.702, 7.287, 14.847], [7.7, 5.047, 15.471], [4.878, 0.755, 14.842], [6.466, 8.785, 14.27], [5.23, 7.881, 15.193], [5.611, 3.577, 16.399], [8.104, 8.096, 13.77], [5.591, 5.194, 12.295], [9.479, 4.495, 16.92], [3.761, 10.042, 18.308]]}, "structure_after_r2SCAN": {"cell_angstrom": [10.5, 10.5, 29.0], "elements": "Si Si O O O Si O Si Si O O Si O O Si O O O O O O Si O O Si Si Si Si O O O Si O O O O Si O Si O O O O O Si O O O Si O O Si O Si O O Si O O O Si O Si O O O O O Si O Si O O O O Hf O Hf O Hf O O Hf O Hf Hf O O Hf O O O Hf O Hf O Hf O O O Hf O Hf O Hf Hf O Hf O O O O O O O O O O O O Hf O O O O Hf Hf O O Hf O O O Hf Hf Hf O Hf O O Hf O O O O O O O Pm O Pm Pm O O Ge O Ge Pm O O Ge O Ge O O O", "tags": "0110110001000111101101101011110110011101111111001001001110100000110001002121111122221222211212122111112211122121112121212212121212222122211122111111111111111111111111", "positions_angstrom": [[5.265, 9.789, 6.088], [7.594, 5.735, 9.181], [1.112, 9.004, 15.453], [4.364, 3.748, 6.492], [8.621, 5.102, 10.26], [0.429, 4.647, 16.255], [2.082, 4.79, 7.143], [4.171, 7.804, 8.101], [0.012, 1.104, 6.814], [3.094, 9.444, 11.778], [4.382, 6.175, 7.82], [0.307, 8.926, 5.823], [2.952, 1.602, 7.297], [0.33, 1.148, 15.213], [9.599, 9.091, 10.992], [8.596, 7.176, 15.141], [8.324, 2.225, 15.272], [5.263, 8.869, 7.465], [10.192, 2.941, 10.77], [9.664, 0.228, 10.925], [6.665, 4.502, 8.613], [3.734, 8.069, 11.22], [1.811, 2.935, 9.012], [0.81, 10.486, 5.926], [10.306, 1.557, 11.629], [8.231, 9.89, 6.06], [1.08, 6.919, 11.708], [6.276, 6.603, 11.788], [3.185, 2.856, 14.458], [1.341, 1.082, 11.913], [0.596, 0.721, 8.312], [5.583, 3.679, 11.788], [0.744, 6.991, 13.304], [3.448, 6.298, 5.452], [4.139, 8.991, 5.161], [8.575, 8.646, 12.124], [2.768, 0.498, 11.443], [6.768, 3.042, 10.822], [2.056, 1.378, 8.63], [2.684, 6.875, 11.508], [9.141, 8.396, 9.612], [0.558, 8.359, 11.166], [6.663, 6.636, 10.193], [5.536, 2.9, 13.199], [10.098, 4.468, 10.229], [3.856, 1.305, 12.311], [1.498, 8.148, 5.032], [10.365, 4.466, 8.619], [9.775, 2.353, 14.593], [6.758, 9.815, 5.401], [2.825, 8.132, 7.242], [5.844, 3.42, 9.494], [8.307, 6.558, 7.912], [2.994, 7.885, 5.635], [4.004, 8.148, 9.639], [2.854, 0.647, 9.824], [4.315, 1.953, 13.737], [8.932, 0.849, 6.451], [-0.033, 3.813, 14.788], [9.318, 9.075, 5.134], [3.603, 5.219, 6.712], [0.397, 2.699, 6.704], [4.455, 2.186, 7.099], [5.073, 0.924, 6.262], [4.558, 3.776, 10.483], [0.509, 5.549, 11.055], [5.297, 2.321, 8.498], [10.45, 8.149, 7.241], [1.056, 3.74, 7.813], [5.126, 7.745, 11.971], [9.045, 8.014, 8.071], [8.076, 9.159, 7.493], [1.917, 5.981, 23.741], [3.581, 2.409, 18.028], [8.913, 5.981, 23.738], [8.712, 8.818, 18.445], [1.324, 5.98, 15.68], [3.637, 6.311, 19.665], [8.85, 7.331, 19.891], [7.109, 1.04, 19.659], [8.906, 3.172, 23.797], [1.912, 0.73, 23.747], [0.164, 2.022, 23.375], [0.168, 0.769, 21.792], [8.788, 3.585, 18.504], [8.919, 9.86, 22.278], [8.918, 0.732, 23.749], [0.163, 3.495, 21.989], [3.665, 7.271, 23.374], [7.166, 2.414, 18.069], [5.353, 7.41, 19.906], [5.414, 8.421, 23.801], [7.083, 6.278, 19.66], [5.41, 0.73, 23.734], [1.93, 8.951, 18.539], [7.172, 0.764, 21.791], [1.916, 4.608, 22.27], [8.962, 4.851, 20.052], [1.962, 4.939, 20.188], [0.136, 2.718, 18.358], [5.437, 3.648, 18.302], [5.351, 10.119, 20.122], [8.91, 4.606, 22.272], [7.151, 6.017, 21.792], [0.189, 6.403, 19.653], [3.677, 1.044, 19.706], [0.997, 10.714, 17.899], [5.408, 4.61, 22.274], [1.917, 3.173, 23.798], [7.056, 7.701, 18.112], [1.915, 8.423, 23.8], [9.088, 10.023, 16.851], [1.913, 10.115, 20.179], [5.385, 2.163, 19.818], [7.169, 8.741, 21.989], [8.858, 2.072, 19.931], [5.41, 5.979, 23.752], [8.965, 10.093, 19.975], [3.653, 0.762, 21.786], [0.705, 5.285, 18.025], [5.416, 9.852, 22.27], [5.407, 3.171, 23.798], [1.9, 7.452, 19.989], [3.666, 8.737, 21.981], [5.525, 6.368, 15.37], [3.66, 2.021, 23.368], [1.963, 3.684, 18.616], [3.662, 3.485, 21.973], [5.406, 4.874, 20.069], [7.164, 7.27, 23.376], [0.168, 8.741, 21.979], [0.169, 6.018, 21.787], [7.157, 3.491, 21.979], [0.229, 1.098, 19.629], [0.168, 7.274, 23.37], [1.916, 9.859, 22.272], [3.669, 6.014, 21.79], [5.299, 8.867, 18.417], [3.548, 7.721, 18.112], [3.686, 4.969, 18.08], [7.16, 2.024, 23.37], [8.92, 8.421, 23.801], [1.96, 2.168, 20.022], [7.116, 4.976, 18.088], [9.635, 1.949, 13.031], [0.113, 8.029, 18.23], [5.19, 9.108, 16.36], [8.833, 9.818, 14.329], [6.955, 0.349, 15.725], [3.348, 7.499, 14.634], [2.612, 1.282, 16.256], [3.68, 4.877, 15.612], [6.92, 10.252, 18.091], [1.74, 3.615, 16.526], [10.129, 10.015, 15.481], [7.39, 6.641, 12.945], [1.577, 7.443, 14.746], [7.47, 5.159, 15.52], [4.742, 0.906, 14.893], [6.416, 8.894, 14.162], [5.116, 8.008, 15.039], [5.501, 3.819, 16.28], [8.072, 8.134, 13.767], [5.6, 5.204, 12.257], [9.34, 4.61, 16.755], [3.619, 10.28, 18.104]]}, "notes_on_the_results": {"known_limit": "Where our DFT code holds a lanthanide's 4f shell in the core, it uses pslibrary's PAW files with an added f projector. That projector was set by agreement with VASP, so a repeat in VASP isn't wholly independent. "}, "run_times": ["melt and quench of 2 cells with the learned potential PET-MAD, 64 runs (166 atoms): 2,229 to 7,440 s each on 4 vCPUs (AMD EPYC, Intel Xeon).", "r²SCAN relaxation in our DFT code, 127 runs (166 atoms): 146 to 2,264 s each on 16 vCPUs (AMD EPYC, Intel Xeon).", "HSE06 single point in our DFT code, 4 runs (166 atoms): 524 to 1,050 s each on 16 vCPUs (AMD EPYC, Intel Xeon)."]}